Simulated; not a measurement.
{"formula": "YSi2", "space_group": "I4_1/amd", "property": "dilute substitutional solute", "of": {"solute": "Sb"}, "method": {"name": "r²SCAN supercell, relaxed in a fixed cell and corrected for its strain", "program": "dft", "known_error": "In pure non-magnetic metals, plain r²SCAN missed 22 measured heats of solution by 0.13 eV on average and up to 0.5, 32 changes of volume by 0.6 Å³ and up to 3.8, with transition metals' the worst, and 18 bindings with a vacancy by 0.07 eV and up to 0.2, and all three heats at saturation were 0.3 to 0.7 eV too high; no compound was checked."}, "notes": ["One atom of Sb took the place of one of Si or Y in a supercell of 54 atoms that repeats every 11.1 Å, and the atoms were relaxed in the fixed cell. Each of two unlike sites was calculated.", "No site between the atoms was calculated. Each relaxation kept its starting symmetry, so a lower form with less would have been missed. Zero-point motion and the entropy of vibrations are left out.", "Only the kinds of vacancy beside the solute were calculated, and the host's commonest may be another."], "caution": "Some of these results are doubtful; see the notes after them.", "structure": {"origin_choice": 2, "cell": {"a": 4.01, "c": 14.324}, "sites": [["Y", "4a", 0, 0.75, 0.125], ["Si", "8e", 0, 0.25, 0.2922]], "relaxed_in": "r²SCAN", "starting_structure": "a calculated one from the Materials Project"}, "values": {"replaces": "Si", "heat_of_solution_from_its_element_eV": 1.26, "chemical_potential_of_the_replaced_atom_for_that_heat_from_its_element_eV": 0.0, "heat_of_solution_at_saturation_eV": 2.13, "change_of_volume_Å3_per_solute_atom": 17.8, "strongest_binding_with_a_neighbouring_vacancy_eV": 1.25, "that_vacancy_is_of": "Si"}, "ground_state": {"method": "r²SCAN", "program": "dft", "energy_above_hull_meV_per_atom": 78, "magnetic_order": "none"}, "notes_on_the_results": {"notes": ["Its heat of solution on Si is 1.26 eV, counted from rhombohedral Sb (space group R-3m). That is for the growth of the host that favours the solute most, with a chemical potential, counted from the element at 0 K, of 0.00 eV for Si, in equilibrium with solid Y₃Si₅ from our own calculations. It would be 2.62 eV on Y, in the growth that favours each. At saturation the heat on Si is 2.13 eV, with chemical potentials, counted from the elements at 0 K, of −0.87 eV for Sb and 0.00 eV for Si, in equilibrium with elemental Si and solid YSb from the Materials Project. The higher that is, the less dissolves. The host lies 78 meV per atom above its competing phases, which set the chemical potentials. Its own atoms' are on average that much higher, and one element's may be several times that, which would shift the heats.", "Relaxing moves the nearest atoms: 3 Si by 0.25 Å outwards on average. By the cell's stress and the host's bulk modulus, each atom of Sb would swell the crystal by 17.8 Å³, or 93% of a mean atom's volume. For the fixed cell's strain, 0.06 eV has been taken off its energy there. For so large a misfit, larger cells changed the heats by up to 0.2 eV in our tests. No moment was put on the solute.", "Its binding energy with a vacancy of Si at 2.34 Å is 1.25 eV, so they attract. There the Sb, which is on Si, moves 1.17 Å towards the empty site, which is 50% of the way. With other neighbours it is 1.05 eV for Si at 2.37 Å. Each is counted from the solute and the vacancy in cells of their own, with every cell corrected for its strain.", "The remaining notes are on the crystal's structure and ground state.", "Learned potentials relaxed some other structures of this formula and put them higher, and DFT didn't calculate them, so one may still be lower."]}, "run_times": {"this_property": ["Choice of a supercell: 2 s on 16 vCPUs (Intel Xeon).", "r²SCAN single point, 3 runs (6 atoms, 1,152 k-points): 6 to 14 s each on 4 vCPUs, summing to 32 s.", "r²SCAN single point, 5 runs (128 k-points): from 55 s (54 atoms) to 1.7 min (53 atoms) on 16 vCPUs (AMD EPYC), summing to 6.7 min.", "r²SCAN relaxation in a fixed cell, 10 runs (16 k-points): from 20 s (54 atoms, 4 steps) to 52 s (53 atoms, 9 steps) on 16 vCPUs (AMD EPYC), summing to 4.7 min.", "Together these used 3.1 vCPU-hours.", "Its runs, timed or not, include those on the perfect crystal, but not any shared ones behind its elements' energies and its competing phases."]}}